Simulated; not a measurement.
{"series": "Ni(tmeda)* → Ni(CH3N(CH2)CH2CH2N(CH3)CH3)* + H* (tmeda is tetramethylethylenediamine, C6H16N2), on the clean faces of conductors", "what_changes": "the face", "about": "These values are gathered from the members' own records, and the series may have further members that aren't given here. A pair of members is compared in the methods that have both. The methods disagree on it if two put it in opposite orders, each by more than any stated margin, and it's otherwise too close to tell if one is within that margin. Signs are counted likewise. A percentage is null where the mean size is within the margin. Agreement between methods doesn't show that they're right.", "quantities": [{"quantity": "the reaction's energy, in eV", "methods_and_checks": ["Plane-wave PAW DFT. rev-vdW-DF2 made the structures and vibrations, from starts that learned potentials proposed, and r²SCAN+rVV10, optB88-vdW and RPBE are single points on those structures. optB88-vdW is close kin to rev-vdW-DF2, so their agreement shows little, and RPBE has no dispersion, so it binds large fragments too weakly. A star marks what is adsorbed. Each fragment is alone in its cell on a clean face, where a film that grows is crowded and rough. Energies are electronic, with no zero-point energy unless they say so. Against 9 binding energies of H, O and small molecules on Ru, Rh and Ir, derived from measurements, the mean absolute error was 0.33 eV (29% of the mean size) in rev-vdW-DF2, 0.49 (43%) in r²SCAN+rVV10, 0.33 (29%) in optB88-vdW and 0.29 (25%) in RPBE. In rev-vdW-DF2, all of them were too strong. RPBE's error is mostly that of NH₃ and two alkanes, which it binds too weakly or not at all. In rev-vdW-DF2, 7 differences between them of over 0.2 eV (0.61 on average) were 25% off, and 100% had the right sign. So rev-vdW-DF2 missed our pass mark (0.2 eV and 25%, with differences under 50% off and 85% right in sign). Trends between faces are barely tested. No measured case had a halogen, a precursor or a large ligand, or was on Mo or a compound. In all 26 whole reactions that were checked against tabulated enthalpies (of metal halides, carbonyls and RuO₄), all four methods put the way from the gaseous precursor to the film too far uphill, by a mean 1.6 to 1.9 eV a molecule (47% to 57% of the mean size). Their spread doesn't show this error, and how it's shared among the steps is unknown."], "members": [{"member": "NiAl(100)", "rev-vdW-DF2": -0.75, "r²SCAN+rVV10": -0.84, "optB88-vdW": -0.8, "RPBE": -0.59}, {"member": "NiAl(110)", "rev-vdW-DF2": 0.43, "r²SCAN+rVV10": 0.37, "optB88-vdW": 0.46, "RPBE": 0.69}, {"member": "NiSi(111)", "rev-vdW-DF2": -0.32, "r²SCAN+rVV10": -0.42, "optB88-vdW": -0.36, "RPBE": -0.43}, {"member": "Ni₂Al₃(10-11)", "rev-vdW-DF2": -0.33, "r²SCAN+rVV10": -0.3, "optB88-vdW": -0.4, "RPBE": -0.22}], "agreement": {"margin": 0.05, "all methods but RPBE": {"on_each_member's_sign": {"agree": 4, "disagree": 0}, "on_each_pair's_order": {"agree": 5, "disagree": 0, "too_close_to_tell": 1}}, "all methods": {"on_each_member's_sign": {"agree": 4, "disagree": 0}, "on_each_pair's_order": {"agree": 5, "disagree": 0, "too_close_to_tell": 1}}, "r²SCAN+rVV10 against rev-vdW-DF2": {"on_each_member's_sign": {"agree": 4, "disagree": 0}, "on_each_pair's_order": {"agree": 5, "disagree": 0, "too_close_to_tell": 1}, "mean_difference": -0.055, "mean_absolute_difference_as_percent_of_the_mean_size": 15.3, "mean_absolute_difference_in_changes_between_members_as_percent_of_their_mean_size": 11.8}, "optB88-vdW against rev-vdW-DF2": {"on_each_member's_sign": {"agree": 4, "disagree": 0}, "on_each_pair's_order": {"agree": 5, "disagree": 0, "too_close_to_tell": 1}, "mean_difference": -0.0325, "mean_absolute_difference_as_percent_of_the_mean_size": 10.4, "mean_absolute_difference_in_changes_between_members_as_percent_of_their_mean_size": 8.7}, "RPBE against rev-vdW-DF2": {"on_each_member's_sign": {"agree": 4, "disagree": 0}, "on_each_pair's_order": {"agree": 5, "disagree": 0, "too_close_to_tell": 1}, "mean_difference": 0.105, "mean_absolute_difference_as_percent_of_the_mean_size": 35.0, "mean_absolute_difference_in_changes_between_members_as_percent_of_their_mean_size": 32.7}}}, {"quantity": "the barrier, as the rise from the reactants to the highest of them, the top and the products, in eV", "methods_and_checks": ["Plane-wave PAW DFT. rev-vdW-DF2 made the structures and vibrations, from starts that learned potentials proposed, and r²SCAN+rVV10, optB88-vdW and RPBE are single points on those structures. optB88-vdW is close kin to rev-vdW-DF2, so their agreement shows little, and RPBE has no dispersion, so it binds large fragments too weakly. A star marks what is adsorbed. Each fragment is alone in its cell on a clean face, where a film that grows is crowded and rough. Energies are electronic, with no zero-point energy unless they say so. Against 15 barriers of small molecules on Ru, Rh, Ir and NiAl, derived from measurements (three are those of functionals that match molecular beams, one of them RPBE), the mean absolute error was 0.41 eV (46% of the mean size) in rev-vdW-DF2, 0.50 (55%) in r²SCAN+rVV10, 0.35 (39%) in optB88-vdW and 0.16 (18%) in RPBE. On average rev-vdW-DF2 put the 7 from the gas 0.56 eV (77%) too low, the 5 splittings on the surface 0.29 eV (31%) too low and the 3 recombinations 0.28 eV (22%) too high. In rev-vdW-DF2, 29 differences between them of over 0.2 eV (0.87 on average) were 58% off, and 86% had the right sign. So rev-vdW-DF2 missed our pass mark (0.2 eV and 25%, with differences under 50% off and 85% right in sign). RPBE met it. Trends between faces are barely tested. No measured case had a halogen, a precursor or a large ligand, or was on Mo or a silicide. In all 26 whole reactions that were checked against tabulated enthalpies (of metal halides, carbonyls and RuO₄), all four methods put the way from the gaseous precursor to the film too far uphill, by a mean 1.6 to 1.9 eV a molecule (47% to 57% of the mean size). Their spread doesn't show this error, and how it's shared among the steps is unknown."], "members": [{"member": "NiAl(100)", "rev-vdW-DF2": 1.21, "r²SCAN+rVV10": 1.22, "optB88-vdW": 1.28, "RPBE": 1.38}, {"member": "NiAl(110)", "rev-vdW-DF2": 0.95, "r²SCAN+rVV10": 0.96, "optB88-vdW": 1.05, "RPBE": 1.02}, {"member": "NiSi(111)", "rev-vdW-DF2": 1.47, "r²SCAN+rVV10": 1.62, "optB88-vdW": 1.44, "RPBE": 1.16}, {"member": "Ni₂Al₃(10-11)", "rev-vdW-DF2": 1.39, "r²SCAN+rVV10": 1.48, "optB88-vdW": 1.44, "RPBE": 1.48}], "agreement": {"margin": 0.05, "all methods but RPBE": {"on_each_member's_sign": {"agree": 4, "disagree": 0}, "on_each_pair's_order": {"agree": 5, "disagree": 0, "too_close_to_tell": 1}}, "all methods": {"on_each_member's_sign": {"agree": 4, "disagree": 0}, "on_each_pair's_order": {"agree": 4, "disagree": 2}}, "r²SCAN+rVV10 against rev-vdW-DF2": {"on_each_member's_sign": {"agree": 4, "disagree": 0}, "on_each_pair's_order": {"agree": 6, "disagree": 0}, "mean_difference": 0.065, "mean_absolute_difference_as_percent_of_the_mean_size": 5.2, "mean_absolute_difference_in_changes_between_members_as_percent_of_their_mean_size": 28.7}, "optB88-vdW against rev-vdW-DF2": {"on_each_member's_sign": {"agree": 4, "disagree": 0}, "on_each_pair's_order": {"agree": 5, "disagree": 0, "too_close_to_tell": 1}, "mean_difference": 0.0475, "mean_absolute_difference_as_percent_of_the_mean_size": 5.0, "mean_absolute_difference_in_changes_between_members_as_percent_of_their_mean_size": 23.6}, "RPBE against rev-vdW-DF2": {"on_each_member's_sign": {"agree": 4, "disagree": 0}, "on_each_pair's_order": {"agree": 4, "disagree": 2}, "mean_difference": 0.005, "mean_absolute_difference_as_percent_of_the_mean_size": 12.7, "mean_absolute_difference_in_changes_between_members_as_percent_of_their_mean_size": 83.9}}}]}